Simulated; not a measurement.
{"formula": "CrCoIr3", "space_group": "P-1", "property": "electric field gradients and quadrupole couplings", "method": {"name": "r²SCAN", "program": "dft", "known_error": "These runs use the DFT code's usual PAW data, as the ground state did."}, "notes": ["The gradients are for atoms at rest. Vzz is the tensor's principal value of largest size. A coupling is the size of eQVzz/h, for the isotope's tabulated quadrupole moment Q (Stone, IAEA, INDC(NDS)-0833, 2021). A site's number counts its element's sites in the structure's order.", "Spin–orbit coupling is left out, which can move the gradients at and beside Ir. In our tests it moved some heavy elements' by next to nothing, and Bi's in Bi₂Se₃ by over half.", "The gradients are those of the magnetic state, whose order, uneven filling of the orbitals or slight distortion can give a site a gradient or an asymmetry that the structure's symmetry forbids. Where it makes a site's atoms differ, the largest is given. An NQR line leaves out the hyperfine field of that order, which would split it.", "The remaining notes are on the crystal's structure and ground state.", "r²SCAN puts the magnetic metals Cr, Fe and Co too low in energy beside many of their compounds, so one that has been made can seem unstable, most of all where that element is among its competing phases.", "r²SCAN can give a metal moments that are too large, or that the real one lacks, and can choose the wrong order."], "caution": "Some of these results are doubtful; see the notes after them.", "structure": {"cell": {"a": 4.62, "b": 5.05, "c": 6.303, "alpha": 103.49, "beta": 110.87, "gamma": 90.62}, "sites": [["Cr", "2i", 0.1884, 0.4508, 0.2053], ["Co", "2i", 0.3818, 0.8563, 0.5964], ["Ir", "2i", 0.0191, 0.957, 0.2034], ["Ir", "2i", 0.2215, 0.3538, 0.5997], ["Ir", "2i", 0.4162, 0.7462, 1.0013]], "relaxed_in": "r²SCAN", "starting_structure": "a calculated one from the Alexandria database"}, "values": {"sites": {"Cr": {"Vzz_1e21_V_per_m2": 1.38, "asymmetry": 0.9, "isotope": "53Cr", "quadrupole_coupling_size_MHz": 5.0, "highest_NQR_line_MHz": 2.82}, "Co": {"Vzz_1e21_V_per_m2": -3.11, "asymmetry": 0.21, "isotope": "59Co", "quadrupole_coupling_size_MHz": 31.6, "highest_NQR_line_MHz": 6.74}, "Ir1": {"Vzz_1e21_V_per_m2": 2.58, "asymmetry": 0.61, "Vzz_axis": "at 74° to its shortest bond (to Cr)", "isotope": "191Ir", "quadrupole_coupling_size_MHz": 51.0, "highest_NQR_line_MHz": 27.0}, "Ir2": {"Vzz_1e21_V_per_m2": -2.86, "asymmetry": 0.6, "Vzz_axis": "at 21° to its shortest bond (to Cr)", "isotope": "191Ir", "quadrupole_coupling_size_MHz": 56.4, "highest_NQR_line_MHz": 29.9}, "Ir3": {"Vzz_1e21_V_per_m2": 4.74, "asymmetry": 0.46, "Vzz_axis": "at 71° to its shortest bond (to Cr)", "isotope": "191Ir", "quadrupole_coupling_size_MHz": 93.5, "highest_NQR_line_MHz": 48.4}}}, "ground_state": {"method": "r²SCAN", "program": "dft", "energy_above_hull_meV_per_atom": 122, "magnetic_order": "antiferromagnetic"}, "notes_on_the_results": {"notes": ["By Löwdin's projections in the DFT code, Ir1's d orbitals hold 7.92 electrons, and dxy + dx²−y² − (dxz + dyz)/2 − dz² is −0.02, with z along the axis of Vzz; Ir2's d orbitals hold 7.93 electrons, and dxy + dx²−y² − (dxz + dyz)/2 − dz² is +0.04, with z along the axis of Vzz; Ir3's d orbitals hold 7.89 electrons, and dxy + dx²−y² − (dxz + dyz)/2 − dz² is 0.00, with z along the axis of Vzz. These counts move charge from anions to cations, so they compare only between sites with like neighbours, and to about 0.03 electron. A positive imbalance makes Vzz more positive, but uneven p orbitals, which aren't counted, often outweigh it.", "The gradient at Ir1, Ir2 and Ir3 is less sure than the known error says.", "At Cr and Co, a coarser mesh of k-points may change the gradient by up to a quarter, or by 0.04 × 10²¹ V/m² where it is small.", "Where the asymmetry is near 1, Vzz's sign and axis say little."]}, "run_times": {"this_property": ["r²SCAN single point with electric field gradients (20 atoms, 750 k-points, spin-polarised): 2.0 min on 60 vCPUs (Intel Xeon).", "r²SCAN single point with electric field gradients on a coarser k-mesh as a check (20 atoms, 384 k-points, spin-polarised): 3.5 min on 16 vCPUs (Intel Xeon).", "r²SCAN single point (20 atoms, 384 k-points, spin-polarised): 7.5 min on 16 vCPUs (Intel Xeon).", "Together these used 4.9 vCPU-hours."]}}